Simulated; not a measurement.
{"material": "amorphous Ta₀.₈Zn₀.₂O₂.₂ on GaN", "family": "amorphous insulators on GaN and silicon carbide", "design": {"channel": "GaN", "host": "Ta", "guest": "Zn", "share": 0.2, "nitrogen": 0}, "what": "one cell of amorphous Ta₀.₈Zn₀.₂O₂.₂", "formula": "Ta24Zn6O66", "method": "Quenched from the melt with the learned potential PET-MAD, which also gave the vibrations, and relaxed with its cell in r²SCAN (our DFT code). The gap with vibrations is from one snapshot, so its difference from the gap at rest is noisy. A gap is at Γ. It passes over one filled level for every 20 anions, and up to as many empty ones that are spread over fewer than ten atoms. The optical permittivity is from r²SCAN in VASP.", "check_against_measurements": {"summary": "Barriers for holes were compared with 18 photoemission values from three groups, mostly of simple oxides on GaN. A change of insulator within one group's values was 0.63 eV off, against 1.03 eV for predicting no change, but among the metal oxides alone it was hardly better than predicting no change. Barriers for electrons failed the same check (1.6 eV off, no better than no change), and oxynitrides, the interface's own dipole and the other properties are unchecked.", "properties": {"barrier for holes": {"bar": "missed, with an error in a change of 0.63 eV, where 0.5 was allowed and predicting no change gives 1.03", "least_change_taken_as_resolved": "0.65 eV"}}, "failed": {"barrier for electrons": "an error in a change of 1.63 eV, against a bar of 0.50 and 1.60 for predicting no change"}}, "known_limit": "Against 12 measured cases on GaN and SiC, ten of this method's conduction edges were within about 0.8 eV, as often high as low. MgO's was about 3 eV too low, and that of an oxide of Al and Ti 1.5 eV too high. So a change in the barrier for electrons between insulators was no better than predicting none.", "caveats": ["By our own rule, a cell is partly crystallised if its cations' strongest Bragg peak is over half a perfect crystal's. Glassy ones have 0.15 to 0.4 of it, and some lie between.", "The hybrid's gaps of these glasses can miss those of real films by about 2 eV either way. Silica's is 9.9 eV against a measured 8.9 (Afanas'ev and Stesmans, 2000), and MgO's barriers on GaN are 2.3 eV for holes and 0.1 for electrons, against a measured 1.2 and 2.8 (Supardan and colleagues, 2019)."], "quench_ps": 14.4, "partly_crystallised": false, "density_g_cm3": 7.131, "optical_permittivity_zz": 4.082, "gap_ev": {"r2scan": 3.908, "hse06": 5.013, "dielectric_dependent_pbe0": 5.734, "dielectric_dependent_pbe0_with_vibrations": 5.561}, "cations": {"Ta": {"anions_around": 5.708, "median_bond_angstrom": 1.974}, "Zn": {"anions_around": 3.5, "median_bond_angstrom": 1.925}}, "largest_force_left_ev_angstrom": 0.038, "structure_from_learned_potential": {"lattice_angstrom": [[11.0, 0.0, 0.0], [0.0, 11.0, 0.0], [0.0, 0.0, 11.0]], "sites_fractional": [["O", 0.2755, 0.2666, 0.5131], ["Ta", 0.3649, 0.2125, 0.1458], ["O", 0.5461, 0.5425, 0.2934], ["O", 0.2881, 0.0576, 0.6303], ["Ta", 0.0756, 0.9126, 0.4248], ["O", 0.6622, 0.7532, 0.7827], ["O", 0.1362, 0.5329, 0.647], ["Zn", 0.9392, 0.3004, 0.3872], ["O", 0.629, 0.3107, 0.4329], ["O", 0.9075, 0.7725, 0.995], ["O", 0.1268, 0.4485, 0.9057], ["O", 0.411, 0.1749, 0.3116], ["O", 0.2009, 0.2595, 0.7481], ["O", 0.5093, 0.7619, 0.4269], ["Ta", 0.8153, 0.0198, 0.2765], ["Ta", 0.0385, 0.847, 0.911], ["O", 0.3141, 0.6956, 0.7606], ["O", 0.1508, 0.9256, 0.2417], ["Ta", 0.3413, 0.9724, 0.7753], ["O", 0.0886, 0.6934, 0.8188], ["O", 0.7246, 0.0081, 0.6151], ["O", 0.0911, 0.7443, 0.3479], ["Ta", 0.9886, 0.5754, 0.3234], ["Ta", 0.1216, 0.1571, 0.6005], ["Ta", 0.1111, 0.0888, 0.1361], ["O", 0.0586, 0.2121, 0.014], ["O", 0.41, 0.9485, 0.4271], ["O", 0.0019, 0.0272, 0.5686], ["O", 0.1084, 0.8116, 0.5654], ["O", 0.7543, 0.5765, 0.0031], ["O", 0.7842, 0.8931, 0.1696], ["O", 0.7154, 0.323, 0.9497], ["Zn", 0.7018, 0.4493, 0.3518], ["Ta", 0.0587, 0.2942, 0.8654], ["O", 0.9214, 0.3694, 0.8242], ["Ta", 0.179, 0.7495, 0.1882], ["O", 0.7634, 0.1347, 0.1476], ["O", 0.1913, 0.2235, 0.2228], ["Ta", 0.7778, 0.7234, 0.1042], ["O", 0.5256, 0.2036, 0.0828], ["O", 0.366, 0.5169, 0.4771], ["O", 0.1713, 0.7837, 0.0216], ["O", 0.1876, 0.9341, 0.8215], ["O", 0.6142, 0.0061, 0.975], ["Zn", 0.2282, 0.3446, 0.3541], ["O", 0.1033, 0.4599, 0.3578], ["O", 0.4715, 0.8879, 0.6633], ["O", 0.5255, 0.3392, 0.8284], ["Zn", 0.5427, 0.8655, 0.0244], ["Ta", 0.6878, 0.1716, 0.4998], ["Zn", 0.7688, 0.3372, 0.7589], ["O", 0.6052, 0.7372, 0.1083], ["O", 0.3914, 0.1202, 0.8385], ["O", 0.3188, 0.3086, 0.9973], ["O", 0.5213, 0.1093, 0.5461], ["Ta", 0.4839, 0.7271, 0.7829], ["Ta", 0.511, 0.5979, 0.4603], ["O", 0.5366, 0.4596, 0.0684], ["Ta", 0.4193, 0.5366, 0.1614], ["O", 0.3152, 0.5742, 0.0135], ["Ta", 0.0407, 0.6667, 0.6341], ["Ta", 0.3645, 0.1048, 0.4611], ["O", 0.4289, 0.8618, 0.8914], ["O", 0.8247, 0.1664, 0.3928], ["Ta", 0.8593, 0.0507, 0.7161], ["Ta", 0.3669, 0.297, 0.8397], ["O", 0.1807, 0.0598, 0.4376], ["Ta", 0.6787, 0.1544, 0.0057], ["Ta", 0.719, 0.6532, 0.655], ["Ta", 0.5717, 0.9076, 0.5125], ["O", 0.0083, 0.1569, 0.7464], ["O", 0.6788, 0.5503, 0.5032], ["O", 0.6984, 0.5012, 0.7574], ["O", 0.5136, 0.601, 0.8889], ["Ta", 0.64, 0.4793, 0.9264], ["O", 0.9768, 0.0924, 0.2399], ["O", 0.6652, 0.0067, 0.3858], ["Zn", 0.2703, 0.4342, 0.5954], ["O", 0.0403, 0.2739, 0.5192], ["O", 0.0764, 0.6143, 0.1697], ["O", 0.2919, 0.071, 0.0886], ["O", 0.9302, 0.9103, 0.7832], ["Ta", 0.2303, 0.5802, 0.8658], ["O", 0.7871, 0.1146, 0.8555], ["O", 0.914, 0.9129, 0.38], ["O", 0.957, 0.6197, 0.4887], ["O", 0.324, 0.4581, 0.7736], ["O", 0.8394, 0.6563, 0.2429], ["O", 0.0418, 0.9819, 0.0157], ["O", 0.8695, 0.4376, 0.3145], ["O", 0.882, 0.6596, 0.7019], ["O", 0.3336, 0.6851, 0.2233], ["O", 0.7839, 0.2272, 0.6309], ["O", 0.3472, 0.3987, 0.2205], ["O", 0.6963, 0.7914, 0.5486], ["O", 0.5212, 0.6351, 0.6377]]}, "structure_after_r2scan": {"lattice_angstrom": [[11.117, -0.026, 0.006], [-0.026, 11.094, 0.055], [0.006, 0.055, 10.934]], "sites_fractional": [["O", 0.2788, 0.264, 0.5146], ["Ta", 0.3601, 0.22, 0.1451], ["O", 0.5263, 0.5567, 0.2824], ["O", 0.2862, 0.0545, 0.6275], ["Ta", 0.0761, 0.9157, 0.4291], ["O", 0.6578, 0.7609, 0.7825], ["O", 0.1363, 0.5373, 0.659], ["Zn", 0.9581, 0.2574, 0.3471], ["O", 0.6365, 0.3115, 0.4487], ["O", 0.9102, 0.7673, 0.9975], ["O", 0.1251, 0.4441, 0.9026], ["O", 0.4067, 0.1815, 0.3114], ["O", 0.1977, 0.258, 0.7453], ["O", 0.4989, 0.7588, 0.4267], ["Ta", 0.8101, 0.0128, 0.28], ["Ta", 0.038, 0.8503, 0.9159], ["O", 0.3123, 0.6955, 0.7547], ["O", 0.1418, 0.93, 0.2426], ["Ta", 0.3408, 0.9724, 0.7757], ["O", 0.0875, 0.6957, 0.8219], ["O", 0.7311, 0.0122, 0.6217], ["O", 0.0906, 0.747, 0.3531], ["Ta", 0.0001, 0.5701, 0.3305], ["Ta", 0.1248, 0.1582, 0.5954], ["Ta", 0.1096, 0.0878, 0.1383], ["O", 0.0619, 0.207, 0.0105], ["O", 0.4074, 0.951, 0.4133], ["O", 0.0125, 0.0238, 0.5681], ["O", 0.1071, 0.8105, 0.5702], ["O", 0.7518, 0.5698, 0.0081], ["O", 0.7937, 0.8848, 0.1754], ["O", 0.7084, 0.3218, 0.9521], ["Zn", 0.7488, 0.4331, 0.3981], ["Ta", 0.0574, 0.292, 0.8634], ["O", 0.9172, 0.3638, 0.8341], ["Ta", 0.1757, 0.7528, 0.1925], ["O", 0.755, 0.1279, 0.1528], ["O", 0.1826, 0.2268, 0.2245], ["Ta", 0.7845, 0.7142, 0.1082], ["O", 0.5194, 0.2061, 0.0863], ["O", 0.3799, 0.5083, 0.4847], ["O", 0.1674, 0.792, 0.0273], ["O", 0.189, 0.9363, 0.8276], ["O", 0.6026, 0.0153, 0.9689], ["Zn", 0.2219, 0.3405, 0.3558], ["O", 0.131, 0.481, 0.374], ["O", 0.4664, 0.8869, 0.6573], ["O", 0.5229, 0.3431, 0.8267], ["Zn", 0.555, 0.8636, 0.0117], ["Ta", 0.6891, 0.1656, 0.5086], ["Zn", 0.7738, 0.3548, 0.7474], ["O", 0.6174, 0.7422, 0.1039], ["O", 0.3902, 0.121, 0.8331], ["O", 0.3168, 0.3084, 0.9905], ["O", 0.5212, 0.1015, 0.5416], ["Ta", 0.4785, 0.7242, 0.7776], ["Ta", 0.5169, 0.5925, 0.4517], ["O", 0.5264, 0.4625, 0.0632], ["Ta", 0.4074, 0.5377, 0.1538], ["O", 0.3071, 0.5763, 0.0021], ["Ta", 0.0375, 0.6701, 0.6386], ["Ta", 0.3637, 0.1043, 0.4594], ["O", 0.4303, 0.8606, 0.8866], ["O", 0.8194, 0.158, 0.3994], ["Ta", 0.8583, 0.0574, 0.7264], ["Ta", 0.3668, 0.2969, 0.8327], ["O", 0.1849, 0.0599, 0.4327], ["Ta", 0.6722, 0.1565, 0.01], ["Ta", 0.7164, 0.6659, 0.6566], ["Ta", 0.5595, 0.9019, 0.5035], ["O", 0.0048, 0.1639, 0.737], ["O", 0.6834, 0.5549, 0.5001], ["O", 0.7006, 0.5093, 0.7581], ["O", 0.5153, 0.6019, 0.8847], ["Ta", 0.637, 0.4776, 0.9277], ["O", 0.9724, 0.1067, 0.2448], ["O", 0.6638, 0.9986, 0.3844], ["Zn", 0.2634, 0.4384, 0.5889], ["O", 0.049, 0.2656, 0.4965], ["O", 0.0771, 0.6161, 0.1732], ["O", 0.2846, 0.0781, 0.0915], ["O", 0.9343, 0.9175, 0.7887], ["Ta", 0.2235, 0.5755, 0.8534], ["O", 0.79, 0.112, 0.8686], ["O", 0.9166, 0.9169, 0.383], ["O", 0.959, 0.6139, 0.4948], ["O", 0.3221, 0.4555, 0.766], ["O", 0.8429, 0.6421, 0.2479], ["O", 0.032, 0.9821, 0.0225], ["O", 0.8997, 0.4209, 0.324], ["O", 0.8789, 0.6767, 0.7025], ["O", 0.3288, 0.6881, 0.2149], ["O", 0.7822, 0.2271, 0.6404], ["O", 0.3383, 0.3983, 0.2148], ["O", 0.6913, 0.7959, 0.542], ["O", 0.5262, 0.6393, 0.6342]]}, "run_times": ["r²SCAN and HSE06 on the channel's crystal in our DFT code (4 atoms): 11 s on 16 vCPUs (Intel Xeon).", "melt, quench and vibrations of the glass with PET-MAD, 6 runs (96 atoms): 1,755 to 1,874 s each on 4 vCPUs (AMD EPYC).", "r²SCAN relaxation of the glass in our DFT code, 6 runs (96 atoms): 202 to 1,377 s each on 16 vCPUs (Intel Xeon).", "levels of the glass in our DFT code, once with HSE06 and twice with dielectric-dependent PBE0, 6 runs (96 atoms): 264 to 570 s each on 16 vCPUs (Intel Xeon).", "melt and quench of the insulator on the channel with PET-MAD, 10 runs (289 atoms): 1,245 to 1,993 s each on 16 vCPUs (AMD EPYC).", "r²SCAN relaxation of the stack in our DFT code, 10 runs (379 atoms): 379 to 1,254 s each on 16 vCPUs (Intel Xeon)."]}